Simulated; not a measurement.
{"formula": "Ga7BN8", "space_group": "Cm", "property": "point defect", "of": {"defect": "Tm on Ga's site", "site": ["Ga", "4b", 0.3446, 0.2446, 0.1737]}, "method": {"name": "r²SCAN supercell at one k-point, searched from several starting structures in PBEsol, relaxed in VASP, given its energies by single points in our DFT code, corrected for its size, and set against HSE06's band edges, with VASP's changes of energy in a larger supercell of 128 atoms, with the 4f electrons of Tm held in the core, as many as Tm³⁺ has", "program": "VASP 6.6.1 for the supercells' structures, with our DFT code for their energies, our DFT code for the band edges and the permittivity, and pydefect 0.10.1 for the correction", "known_error": "This sort of defect wasn't checked systematically, but donors' levels deeper than 0.1 eV were 0.4 eV from measured ones on average, and anion vacancies' 0.6 eV; any level at which the 4f shell of Tm gains or loses an electron is missing, and so is any charge that needs one; formation energies were 0.5 eV off for Schottky and Frenkel pairs, nearly all in halides, and a like calculation of neutral oxygen vacancies was 0.8 eV off; those tests had no larger supercell. All those tests but the oxygen vacancies' had VASP's energies for the supercells, and not our DFT code's. The cells weren't relaxed again in our DFT code, which would usually change the energies only slightly."}, "notes": ["The remaining notes are on the crystal's structure and ground state.", "The gap in r²SCAN is typically 20 to 30% too narrow, by our tests."], "caution": "Some of these results are doubtful; see the notes after them.", "structure": {"cell": {"a": 10.127, "b": 6.215, "c": 7.377, "beta": 133.1}, "sites": [["Ga", "2a", 0, 0, 0], ["Ga", "2a", 0.0972, 0, 0.6761], ["Ga", "2a", 0.5184, 0, 0.0025], ["Ga", "4b", 0.2661, 0.2506, 0.5136], ["Ga", "4b", 0.3446, 0.2446, 0.1737], ["B", "2a", 0.5934, 0, 0.6744], ["N", "2a", 0.3287, 0, 0.0038], ["N", "2a", 0.4301, 0, 0.6711], ["N", "2a", 0.792, 0, 0.9683], ["N", "2a", 0.9101, 0, 0.6752], ["N", "4b", 0.0777, 0.2775, 0.5267], ["N", "4b", 0.1548, 0.2452, 0.1754]], "relaxed_in": "r²SCAN", "starting_structure": "an ordered model of a disordered alloy, made by putting other elements into a structure from the Materials Project or the Crystallography Open Database and relaxing it with the learned potential PET-OMat"}, "values": {"host_band_gap_eV": 3.4, "stable_charges": [2, 0], "further_charges_may_be_stable": true, "transition_levels": [{"charges": "+2/0", "above_valence_band_eV": 0.29, "below_conduction_band_eV": 3.1}], "formation_energy_with_fermi_level_at_valence_band_top_eV": {"+2": 0.94, "0": 1.53, "-1": 5.26, "-2": 8.71}, "formation_energy_with_fermi_level_in_mid_gap_eV": 1.53, "growth_for_these_energies": {"favours_the_defect": "most", "chemical_potentials_from_elements_at_0_K_eV": {"Tm": -3.24, "Ga": -0.28}, "in_equilibrium_with": ["the phases into which the crystal would decompose, in its place", "solid BN from the Materials Project", "solid TmN from the Materials Project"]}}, "ground_state": {"method": "r²SCAN", "program": "our DFT code", "energy_above_hull_meV_per_atom": 136, "magnetic_order": "none"}, "notes_on_the_results": {"notes": ["Charges from +4 to −2 were calculated, in a supercell of 64 atoms whose images lie 9.6 Å apart. There, at one mean-value k-point, away from Γ, VASP relaxed 99 defect structures with PBEsol, and then, with r²SCAN, the best at each charge that the defect held. A relaxation stops, often at its first step in the second functional, once it is predicted to gain under 4 meV more in the first or 8 meV in the second, and that gain is counted. One that runs out of steps may have up to 50 meV left. The size correction (after Kumagai and Oba) uses a static permittivity of 10.2 to 10.7 by axis. Each of three sites of Ga had its own search through the charges. The numbers here are for the site Ga5, on which the defect costs least in r²SCAN, to within 0.1 eV, in mid-gap. Of the five sites that Ga has, only three were calculated.", "Aligned by the mean electrostatic potential, HSE06's valence-band top lies 0.57 eV below r²SCAN's, and its conduction-band bottom 0.30 eV above r²SCAN's, whose gap is 2.53 eV with the supercell's settings. Unless it is said below, a deep level stays put while those edges move, so its depth changes by that edge's shift.", "The formation energies and levels are from single points in our DFT code with r²SCAN, at the same k-point, on the structures that VASP relaxed: the perfect cell's and the defect's at charges of +4, +3, +2, +1, 0, −1 and −2, and also as the trapped hole distorts it. The elements' energies are our DFT code's too, as the chemical potentials are. The structures, the spins, the orbitals that decide which states count, the changes in the larger supercell and the relaxation that follows a capture are VASP's. So are r²SCAN's own gap and band edges above. Any other structure's energy is VASP's, plus the two codes' difference at the nearest of those charges. Our DFT code holds the 4f electrons of Tm in the core too, with an f projector that was set by agreement with VASP.", "With r²SCAN, VASP also relaxed the states that are stable or nearly so in a larger supercell, of 128 atoms whose images lie 11.9 Å apart, and corrected them likewise. That changed their energies by +0.25 eV at +3, +0.22 eV at +2, +0.19 eV at +1, +0.01 eV at +1 with the hole trapped, +0.05 eV at 0 and +0.16 eV at −1. The results include those changes, while the structures, the relaxation that follows a capture and any other state's energy are the first cell's. Counting from the valence-band top, the first cell alone gave (+3/+2) at 0.22 eV; (+2/0) at 0.37 eV. Not all of that is settled.", "The level (+2/0) takes more than one electron at once (negative U), and there the charge +1 lies 0.19 eV higher with its hole self-trapped (and its self-interaction taken out). No negative state was found to be stable in the gap (though the crossing (0/−1) lies only 0.34 eV inside the conduction band).", "At a charge of 0, it has 4 N at 2.12 to 2.19 Å, where Ga had 4 N at 1.91 to 2.00 Å. At a charge of +2, it has 4 N at 2.12 to 2.21 Å, where Ga had 4 N at 1.91 to 2.00 Å, and lies 0.8 Å off the site, and 2 N atoms have moved 1.2 to 1.3 Å off their sites. At a charge of +3, with one unpaired electron and 69% of the atoms' spin on two N, it has 4 N at 2.11 to 2.46 Å, where Ga had 4 N at 1.91 to 2.00 Å, and lies 1.0 Å off the site, and 2 N atoms have moved 1.3 Å off their sites.", "These energies put the crystal 136 meV per atom above its competing phases of other formulas, so it is taken as level with them, which narrows the chemical potentials' range or fixes them.", "The following capture's numbers are only for information, and aren't settled, since the energy of one of its two charges isn't. At a charge of +3 the defect can capture an electron from the conduction-band bottom, which frees 3.20 eV. The atoms then move, by 2.8 amu^½ Å in mass-weighted distance, and give 1.04 eV to phonons, so the emission peaks at 2.16 eV. Of that relaxation, 0.17 eV is the correction for the cell's size, mostly for the ions' polarisation beyond it. The motion and its forces are only those within the cell. By the forces that set off that motion, the phonons' mean energy is 91 meV, and so the Huang–Rhys factor is 11. That makes the band 0.72 eV wide at half its height in the cold, and 0.75 eV at 300 K. The two states' parabolas cross 1.1 eV up, which is the classical barrier to capture without light. Any error in HSE06's gap passes into these energies.", "The 4f electrons of Tm are held in the core, so any band edge, level or trapping that they would bring is left out. That near the valence-band top, and at so high a charge, (+2/0) may not lie in the gap at all, given the error of the correction for the cell's size.", "The levels on the other sites are only for information, and are from r²SCAN's energies in the first supercell, counted from HSE06's valence-band top. On Ga3 it costs 0.14 eV more in mid-gap, and has (+1/0) at 0.34 eV. On Ga4 it costs 0.04 eV more in mid-gap, and has (+1/0) at 0.56 eV.", "At a charge of +3 the last hole lies on the host, is repelled by the defect, and is bound by less than the valence-band top moves from r²SCAN to HSE06, so that charge isn't counted. Whether a charge more positive than +2 is stable isn't known, since that turns on an energy that this method can't give.", "These numbers aren't settled, and are only for information. With the Fermi level at the valence-band top, the formation energy came out at 0.75 eV at a charge of +3. Counted from the valence-band top, the runs put the level (+3/+2) at 0.19 eV.", "With the Fermi level at the valence-band top, the formation energy is 1.42 eV at a charge of +1. By these runs that charge is never stable.", "N₂ is taken as no richer than at 1000 K and 1 bar, and all else is at 0 K. No growth is in equilibrium with so unstable a crystal. Its own atoms' chemical potentials are on average 0.14 eV higher than those that are used, and one element's may be several times that, which would shift the formation energies, but not the levels.", "The level (+2/0) lies inside r²SCAN's own valence band, and would leave the gap if it moved with that edge to HSE06's. An electron that might trap itself beside it wasn't sought. This Tm has no valence electron left to give once the defect's charge is 0, so at +2 the further holes are on the host's atoms, some of which may have formed a new bond. Only the nearest neighbours are listed, so longer bonds may be left out. An element's sites are numbered in the order in which the structure lists them. HSE06 often makes so wide a gap too narrow, by a few tenths of an eV or, in the widest, by over 2 eV, so levels may lie further from one edge or both than is given, and one just inside the true gap may be missed. The edges' error also passes into the formation energies of charged states, and of those with a shallow or localised carrier."]}, "run_times": {"this_property": ["Our DFT code, r²SCAN single point, 2 runs: 9 s (16 atoms, 63 k-points) and 21 s (64 atoms, 1 k-point) on 4 vCPUs.", "Our DFT code, r²SCAN single point, 8 runs (64 atoms, 1 k-point): from 31 s (charged cell) to 49 s (spin-polarised, charged cell) on 16 vCPUs (Intel Xeon), summing to 5.1 min.", "Our DFT code, HSE06 single point with band energies (16 atoms, 63 k-points, bands at 2 k-points): 90 s on 16 vCPUs (AMD EPYC).", "Our DFT code, r²SCAN single point with band energies, 2 runs (16 atoms, 108 k-points): 35 s (bands at 4 k-points) and 72 s (bands at 14 k-points) on 4 vCPUs (Intel Xeon).", "Our DFT code, r²SCAN DFPT Γ-point phonons, permittivity and Born charges with their ground state (16 atoms, 100 k-points, further k-points of its own for the field's response): 64 s on 16 vCPUs (AMD EPYC).", "pydefect, finite-size charge corrections, 127 runs: 2 to 8 s each on 4 vCPUs, summing to 4.7 min.", "Its runs, timed or not, include those on the perfect crystal, and any on an element, but not those behind its hull of competing phases."]}}